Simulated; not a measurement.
{"formula": "LaCoSi", "space_group": "P4/nmm", "property": "shifts of the vibrations at Γ with pressure", "method": {"name": "harmonic modes at Γ, from force constants by displacements in r²SCAN+rVV10, in cells with 2% less and more volume, with the shape and atoms relaxed, in the same magnetic order", "program": "The DFT code, with our own scripts for the modes and their slopes", "known_error": "In our only test on a metal, Sb, the slope was nearly twice the measured one, while in 14 insulators without moments, half of 62 measured slopes, all under 10 cm⁻¹ per GPa, were met within 0.4."}, "notes": ["A Grüneisen parameter is −d ln ν/d ln V, and a slope is that times the frequency over the bulk modulus, both at zero pressure and 0 K.", "In our tests, two codes' Grüneisen parameters differed by up to 0.15 for lines above 170 cm⁻¹, and mostly by up to 0.4 for those from 90 to 150, and none under 90 was compared. For a line near 90 cm⁻¹ that pressure softens fast, they were −5.9 and −4.4.", "In our tests on 20 non-magnetic metals in r²SCAN, 1.5 times the k-points along each axis changed the highest line's Grüneisen parameter by 3% or less in 18, and by 10 and 14% in the other two.", "The magnetic order lowers the symmetry, and so splits some lines. Their means are given.", "The k-points can move a metal's low modes far: in our tests a denser mesh raised one by half in one metal, and made a large imaginary one real in another.", "The remaining notes are on the crystal's structure and ground state.", "r²SCAN+rVV10 can give a metal moments that are too large, or that the real one lacks, and can choose the wrong order."], "caution": "Some of these results are doubtful; see the notes after them.", "values": {"highest_mode_slope_cm-1_per_GPa": 3.4, "highest_mode_gruneisen_parameter": 0.48, "least_gruneisen_parameter_of_modes_from_50_cm-1": 0.18, "modes": [{"frequency_cm-1": 100, "symmetry": "Eg", "allowed_in": "Raman", "gruneisen_parameter": 0.5, "slope_cm-1_per_GPa": 1.0, "kinetic_energy_and_motion": "La 96%"}, {"frequency_cm-1": 128, "symmetry": "A1g", "allowed_in": "Raman", "gruneisen_parameter": 0.2, "slope_cm-1_per_GPa": 0.6, "kinetic_energy_and_motion": "La 100%"}, {"frequency_cm-1": 162, "symmetry": "A2u", "allowed_in": "infrared", "gruneisen_parameter": 0.6, "slope_cm-1_per_GPa": 2.0, "kinetic_energy_and_motion": "Co 52%, La 38%"}, {"frequency_cm-1": 162, "symmetry": "Eu", "allowed_in": "infrared", "gruneisen_parameter": 0.4, "slope_cm-1_per_GPa": 1.2, "kinetic_energy_and_motion": "Co 58%, La 36%"}, {"frequency_cm-1": 209, "symmetry": "B1g", "allowed_in": "Raman", "gruneisen_parameter": 0.45, "slope_cm-1_per_GPa": 1.9, "kinetic_energy_and_motion": "Co 100%"}, {"frequency_cm-1": 212, "symmetry": "Eg", "allowed_in": "Raman", "gruneisen_parameter": 0.18, "slope_cm-1_per_GPa": 0.8, "kinetic_energy_and_motion": "Co 81%, Si 17%"}, {"frequency_cm-1": 324, "symmetry": "A1g", "allowed_in": "Raman", "gruneisen_parameter": 0.51, "slope_cm-1_per_GPa": 3.3, "kinetic_energy_and_motion": "Si 100%; stretches Co–Si"}, {"frequency_cm-1": 337, "symmetry": "A2u", "allowed_in": "infrared", "gruneisen_parameter": 0.37, "slope_cm-1_per_GPa": 2.5, "kinetic_energy_and_motion": "Si 77%, Co 22%; stretches Co–Si"}, {"frequency_cm-1": 341, "symmetry": "Eu", "allowed_in": "infrared", "gruneisen_parameter": 0.57, "slope_cm-1_per_GPa": 3.9, "kinetic_energy_and_motion": "Si 82%, Co 16%; stretches Co–Si"}, {"frequency_cm-1": 351, "symmetry": "Eg", "allowed_in": "Raman", "gruneisen_parameter": 0.48, "slope_cm-1_per_GPa": 3.4, "kinetic_energy_and_motion": "Si 80%, Co 18%; stretches Co–Si"}], "bulk_modulus_GPa": 50, "percent_change_of_axes_for_1_percent_of_volume": {"a": 0.1, "c": 0.81}}, "structure": {"origin_choice": 2, "cell": {"a": 4.042, "c": 7.25}, "sites": [["La", "2c", 0.25, 0.25, 0.3092], ["Co", "2a", 0.75, 0.25, 0], ["Si", "2c", 0.25, 0.25, 0.841]], "relaxed_in": "r²SCAN+rVV10", "starting_structure": "a calculated one from the Materials Project"}, "ground_state": {"method": "r²SCAN+rVV10", "program": "dft", "energy_above_hull_meV_per_atom": 0, "magnetic_order": "antiferromagnetic", "kind_of_order_is_decided_in_this_method": false}, "notes_on_the_results": {"notes": ["If it's really a metal, free electrons largely hide the infrared lines.", "A separate calculation of its harmonic spectrum, by frozen waves, found no imaginary mode at its own wavevectors.", "The remaining notes are on the crystal's structure and ground state.", "Learned potentials relaxed some other structures of this formula and put them higher, and DFT didn't calculate them, so one may still be lower.", "The magnetic order is undecided, since the lowest states are too close to rank with confidence.", "In its magnetic order, a distortion strains the crystal by up to 1.0%, which is averaged out in the structure that is given."]}, "run_times": {"this_property": ["r²SCAN+rVV10 relaxation in a fixed cell, 8 runs (12 atoms, 360 k-points, spin-polarised): from 22 s (2 steps) to 38 s (4 steps) on 16 vCPUs (AMD EPYC), summing to 3.9 min.", "r²SCAN+rVV10 finite-difference Γ-point phonons with their ground state, 3 runs (12 atoms, 360 k-points, spin-polarised): 11 to 19 min each on 16 vCPUs (AMD EPYC), summing to 47 min.", "Together these used 14 vCPU-hours."]}}